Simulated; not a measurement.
{"formula": "ZnGaAl4", "space_group": "Cmcm", "property": "electric field gradients and quadrupole couplings", "method": {"name": "r²SCAN", "program": "dft", "known_error": "In our tests on 74 crystals, 83 quadrupole couplings of various elements lay typically 10% from the measured ones, and within 25% four times in five, though small ones can be far off."}, "notes": ["The gradients are for atoms at rest. Vzz is the tensor's principal value of largest size. A coupling is the size of eQVzz/h, for the isotope's tabulated quadrupole moment Q (Stone, IAEA, INDC(NDS)-0833, 2021). A site's number counts its element's sites in the structure's order."], "caution": "Some of these results are doubtful; see the notes after them.", "values": {"sites": {"Zn": {"Vzz_1e21_V_per_m2": 1.2, "asymmetry": 0.24, "isotope": "67Zn", "quadrupole_coupling_size_MHz": 3.55, "highest_NQR_line_MHz": 1.05}, "Ga": {"Vzz_1e21_V_per_m2": -4.04, "asymmetry": 0.31, "isotope": "69Ga", "quadrupole_coupling_size_MHz": 16.7, "highest_NQR_line_MHz": 8.48}, "Al1": {"Vzz_1e21_V_per_m2": -0.66, "asymmetry": 0.94, "Vzz_axis": "at 20° to its shortest bond (to Al)", "isotope": "27Al", "quadrupole_coupling_size_MHz": 2.34, "highest_NQR_line_MHz": 0.624}, "Al2": {"Vzz_1e21_V_per_m2": -0.86, "asymmetry": 0.72, "Vzz_axis": "along a", "isotope": "27Al", "quadrupole_coupling_size_MHz": 3.06, "highest_NQR_line_MHz": 0.849}, "Al3": {"Vzz_1e21_V_per_m2": -0.61, "asymmetry": 0.74, "Vzz_axis": "at 34° to its shortest bond (to Ga)", "isotope": "27Al", "quadrupole_coupling_size_MHz": 2.15, "highest_NQR_line_MHz": 0.595}}}, "structure": {"cell": {"a": 3.888, "b": 18.832, "c": 5.545}, "sites": [["Zn", "4c", 0, 0.4239, 0.25], ["Ga", "4c", 0, 0.7254, 0.25], ["Al", "4a", 0, 0, 0], ["Al", "4c", 0, 0.5772, 0.25], ["Al", "8f", 0, 0.1534, 0.5036]], "relaxed_in": "r²SCAN", "starting_structure": "a calculated one from the Alexandria database"}, "ground_state": {"method": "r²SCAN", "program": "dft", "energy_above_hull_meV_per_atom": 90, "magnetic_order": "none"}, "notes_on_the_results": {"notes": ["At Al1, a coarser mesh of k-points changes the gradient by 13%.", "At Al3, a coarser mesh of k-points changes the gradient by 8%.", "By Löwdin's projections, Al1's p orbital along the axis of Vzz holds 0.72 electrons, and the two across it 0.79 each on average; Al2's p orbital along the axis of Vzz holds 0.70 electrons, and the two across it 0.76 each on average; Al3's p orbital along the axis of Vzz holds 0.69 electrons, and the two across it 0.73 each on average. These counts move charge from anions to cations, so they compare only between sites with like neighbours, and to about 0.03 electron. In our tests an imbalance of under 0.2 electron followed the gradient poorly.", "At Zn and Ga, a coarser mesh of k-points may change the gradient by up to a quarter, or by 0.04 × 10²¹ V/m² where it is small.", "Where the asymmetry is near 1, Vzz's sign and axis say little."]}, "run_times": {"this_property": ["r²SCAN single point with electric field gradients, 2 runs (12 atoms): 7 s (960 k-points) and 9 s (450 k-points) on 16 vCPUs.", "r²SCAN single point (12 atoms, 450 k-points): 5 s on 16 vCPUs (AMD EPYC).", "Together these used 5.6 vCPU-minutes."]}}